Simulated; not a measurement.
{"formula": "HfRuZn4", "space_group": "F-43m", "property": "electric field gradients and quadrupole couplings", "method": {"name": "r²SCAN", "program": "dft", "known_error": "In our tests on 74 crystals, 83 quadrupole couplings of various elements lay typically 10% from the measured ones, and within 25% four times in five, though small ones can be far off."}, "notes": ["The gradients are for atoms at rest. Vzz is the tensor's principal value of largest size. A coupling is the size of eQVzz/h, for the isotope's tabulated quadrupole moment Q (Stone, IAEA, INDC(NDS)-0833, 2021).", "Spin–orbit coupling is left out, which can move the gradients at and beside Hf. In our tests it moved some heavy elements' by next to nothing, and Bi's in Bi₂Se₃ by over half.", "The remaining notes are on the crystal's structure and ground state.", "In an intermetallic compound, boride, carbide or silicide of a transition metal, the gap in r²SCAN can be too wide as well as too narrow."], "values": {"sites": {"Hf": {"Vzz_1e21_V_per_m2": 0.0}, "Ru": {"Vzz_1e21_V_per_m2": 0.0}, "Zn": {"Vzz_1e21_V_per_m2": -1.01, "asymmetry": 0.0, "Vzz_axis": "along ⟨111⟩", "isotope": "67Zn", "quadrupole_coupling_size_MHz": 2.98, "highest_NQR_line_MHz": 0.893}}}, "structure": {"cell": {"a": 6.984}, "sites": [["Hf", "4a", 0, 0, 0], ["Ru", "4c", 0.25, 0.25, 0.25], ["Zn", "16e", 0.6244, 0.6244, 0.6244]], "relaxed_in": "r²SCAN", "starting_structure": "a calculated one from the Open Quantum Materials Database"}, "ground_state": {"method": "r²SCAN", "program": "dft", "energy_above_hull_meV_per_atom": 0, "magnetic_order": "none"}, "notes_on_the_results": {"notes": ["Among the atoms of Zn, Vzz lies along 4 different directions."]}, "run_times": {"this_property": ["r²SCAN single point with electric field gradients (6 atoms, 432 k-points): 6 s on 4 vCPUs (AMD EPYC)."]}}